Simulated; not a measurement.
{"formula": "Ag5Zn4", "space_group": "I4/mmm", "property": "plasma frequency and Fermi velocity", "method": {"name": "r²SCAN", "program": "The DFT code and BoltzTraP2 26.3.1", "known_error": "In our tests on 28 metals, its plasma frequencies missed the measured ones by 13% in the median and were mostly too high, most of all in the magnets Fe and FeSn, at 1.7 and 2.6 times the measured."}, "notes": ["BoltzTraP2 interpolated the bands from 4780 irreducible k-points. The sums over the Fermi surface are at 300 K, without spin–orbit coupling. The plasma frequency is Drude's, unscreened. All electrons are taken to have one mean free path λ, which isn't calculated. Correlations that make electrons heavier are left out."], "values": {"plasma_frequency_eV": 8.23, "rms_fermi_velocity_1e5_m_per_s": 12.9, "resistivity_times_mean_free_path_1e-16_ohm_m2": 9.52, "lowest_plasma_frequency_eV": 8.01, "highest_plasma_frequency_eV": 8.66, "resistivity_times_mean_free_path_along_best_axis_1e-16_ohm_m2": 8.83, "resistivity_times_mean_free_path_along_worst_axis_1e-16_ohm_m2": 9.91}, "structure": {"cell": {"a": 9.075, "c": 3.45}, "sites": [["Ag", "2a", 0, 0, 0], ["Ag", "8i", 0.3228, 0, 0], ["Zn", "8h", 0.3298, 0.3298, 0]], "relaxed_in": "r²SCAN", "starting_structure": "a calculated one from the Alexandria database"}, "ground_state": {"method": "r²SCAN", "program": "dft", "energy_above_hull_meV_per_atom": 26, "magnetic_order": "none"}, "notes_on_the_results": {"notes": ["The plasma frequency is 8.01 eV in the ab plane and 8.66 along c, with a root mean square of 8.23. On their own k-mesh, these sums have 0.25 states per eV and atom at the Fermi level.", "The resistivity times λ is 9.91 × 10⁻¹⁶ Ω m² in the ab plane and 8.83 along c, with a harmonic mean of 9.52.", "The remaining notes are on the crystal's structure and ground state.", "The crystal's relaxation began in space group Immm with 9 atoms in the primitive cell, and ended within 0.03 Å of the higher symmetry of space group I4/mmm."]}, "run_times": {"this_property": ["r²SCAN single point with band energies (9 atoms, 324 k-points, bands at 114 k-points): 19 s on 4 vCPUs (AMD EPYC).", "r²SCAN single point with band energies, 13 runs (9 atoms, 324 k-points): from 10 s (bands at 231 k-points) to 23 s (bands at 956 k-points) on 16 vCPUs (AMD EPYC), summing to 3.6 min.", "BoltzTraP2, band interpolation and Boltzmann transport, 4 runs (9 atoms, 5 bands): from 13 s (114 irreducible k-points) to 26 s (1,619 irreducible k-points) on 4 vCPUs (AMD EPYC), summing to 68 s.", "BoltzTraP2, band interpolation and Boltzmann transport (9 atoms, 5 bands, 4,780 irreducible k-points): 90 s on 32 vCPUs (AMD EPYC).", "Together these used 1.9 vCPU-hours."]}}